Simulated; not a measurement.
{"material": "Hg in Ru", "family": "solutes and basal stacking faults in ruthenium and titanium", "design": {"metal": "Ru", "solute": "Hg"}, "subject": "A solute's effect on the basal stacking fault I₂ of an hcp metal", "method": "The DFT code: r²SCAN with PAW at 420 eV and Gaussian smearing of 0.2 eV, extrapolated to none. Periodic stacks of six basal layers of four atoms, with and without the intrinsic fault I₂, have their atoms relaxed in a fixed cell, on a mesh of 17×17×6 k-points in Ru and 15×15×6 in Ti. A solute's volume comes from the stress in a crystal of 96 atoms, which the learned potential PET-OMat (for Ru) or PET-MAD (for Ti) relaxes first. V, Cr, Mn, Fe and Co are given a starting spin. If that potential finds that a rattle lowers any stack with the solute, all four start from its rattled minima, on a coarser mesh.", "check_against_measurements": {"summary": "No measured slope was found for any hcp metal, so the checks are on others. Five solutes' slopes in Cu and Ag were off by 60% of their size, and the ratio between two pure fcc metals' faults by about 30%. A sixth slope, of Mg in Al (Kritzinger 1967), whose measured change is within its own error, was missed by 36 mJ/m² for each at.%. The one hcp metal with a measured fault, Co, came out with the wrong sign (−75 mJ/m², against 27, Korner 1983), and so isn't offered.", "properties": {"slope of the stacking-fault energy": {"bar": "unchecked", "least_change_taken_as_resolved": "20 mJ/m² per at.%"}}}, "limits": "All is at 0 K. The solute takes the place of a metal atom and lies at random, so it doesn't gather at the fault, and whether it would dissolve or precipitate isn't tested. Each solute has six images of itself two bond lengths away in its layer, with their spins parallel, and the slope is that between 0 and 4.2 at.%. A solute with spin starts from one state in each cell, and no lower one is sought.", "values": [{"property": "volume that one dissolved atom adds", "value": 5.719, "unit": "Å³"}, {"property": "stacking-fault energy of the pure metal", "value": 702.062, "unit": "mJ/m²"}, {"property": "slope of the stacking-fault energy", "value": -49.164, "unit": "mJ/m² per at.%"}], "report": "Ru is hcp here, with a = 2.704 Å, c = 4.262 Å and a bulk modulus of 339 GPa.\nIn the grain, Hg (in place of one Ru, 12 neighbours at 2.72–2.76 Å and the next at 3.78) changes the volume by +5.72 Å³, or +42% of one Ru atom's. The learned potential PET-OMat relaxed that cell, and r²SCAN relaxed it further.\nAt 0 K, the intrinsic stacking fault of pure Ru costs 702.1 mJ/m². With Hg as a quarter of the first, second or third layer from the fault, it costs 292.5, 495.4 or 703.8. Their mean, 497.2, stands for a random solution of 4.2 at.%, at that solution's own volume, so each at.% changes the fault's energy by -49.16 mJ/m².", "cells": [{"cell": "clean grain", "k_mesh": [5, 5, 5], "energy_eV": -565507.420461315, "stress_GPa": [[-0.1759, 0.0, -0.0], [0.0, -0.1759, -0.0], [-0.0, -0.0, -0.1115]], "total_site_moment_bohr_magnetons": 0.0, "start_made_by": "the ideal lattice", "start_angstrom": {"symbols": ["Ru", "Ru", "Ru", "Ru", "Ru", "Ru", "Ru", "Ru", "Ru", "Ru", "Ru", "Ru", "Ru", "Ru", "Ru", "Ru", "Ru", "Ru", "Ru", "Ru", "Ru", "Ru", "Ru", "Ru", "Ru", "Ru", "Ru", "Ru", "Ru", "Ru", "Ru", "Ru", "Ru", "Ru", "Ru", "Ru", "Ru", "Ru", "Ru", "Ru", "Ru", "Ru", "Ru", "Ru", "Ru", "Ru", "Ru", "Ru", "Ru", "Ru", "Ru", "Ru", "Ru", "Ru", "Ru", "Ru", "Ru", "Ru", "Ru", "Ru", "Ru", "Ru", "Ru", "Ru", "Ru", "Ru", "Ru", "Ru", "Ru", "Ru", "Ru", "Ru", "Ru", "Ru", "Ru", "Ru", "Ru", "Ru", "Ru", "Ru", "Ru", "Ru", "Ru", "Ru", "Ru", "Ru", "Ru", "Ru", "Ru", "Ru", "Ru", "Ru", "Ru", "Ru", "Ru", "Ru"], "cell": [[10.8148, 0.0, 0.0], [-5.4074, 9.365892, 0.0], [0.0, 0.0, 12.7848]], "positions": [[0.0, 0.0, 0.0], [0.0, 1.560982, 2.1308], [0.0, 0.0, 4.2616], [0.0, 1.560982, 6.3924], [0.0, 0.0, 8.5232], [0.0, 1.560982, 10.654], [-1.35185, 2.341473, 0.0], [-1.35185, 3.902455, 2.1308], [-1.35185, 2.341473, 4.2616], [-1.35185, 3.902455, 6.3924], [-1.35185, 2.341473, 8.5232], [-1.35185, 3.902455, 10.654], [-2.7037, 4.682946, 0.0], [-2.7037, 6.243928, 2.1308], [-2.7037, 4.682946, 4.2616], [-2.7037, 6.243928, 6.3924], [-2.7037, 4.682946, 8.5232], [-2.7037, 6.243928, 10.654], [-4.05555, 7.024419, 0.0], [-4.05555, 8.585401, 2.1308], [-4.05555, 7.024419, 4.2616], [-4.05555, 8.585401, 6.3924], [-4.05555, 7.024419, 8.5232], [-4.05555, 8.585401, 10.654], [2.7037, 0.0, 0.0], [2.7037, 1.560982, 2.1308], [2.7037, 0.0, 4.2616], [2.7037, 1.560982, 6.3924], [2.7037, 0.0, 8.5232], [2.7037, 1.560982, 10.654], [1.35185, 2.341473, 0.0], [1.35185, 3.902455, 2.1308], [1.35185, 2.341473, 4.2616], [1.35185, 3.902455, 6.3924], [1.35185, 2.341473, 8.5232], [1.35185, 3.902455, 10.654], [0.0, 4.682946, 0.0], [0.0, 6.243928, 2.1308], [0.0, 4.682946, 4.2616], [0.0, 6.243928, 6.3924], [0.0, 4.682946, 8.5232], [0.0, 6.243928, 10.654], [-1.35185, 7.024419, 0.0], [-1.35185, 8.585401, 2.1308], [-1.35185, 7.024419, 4.2616], [-1.35185, 8.585401, 6.3924], [-1.35185, 7.024419, 8.5232], [-1.35185, 8.585401, 10.654], [5.4074, 0.0, 0.0], [5.4074, 1.560982, 2.1308], [5.4074, 0.0, 4.2616], [5.4074, 1.560982, 6.3924], [5.4074, 0.0, 8.5232], [5.4074, 1.560982, 10.654], [4.05555, 2.341473, 0.0], [4.05555, 3.902455, 2.1308], [4.05555, 2.341473, 4.2616], [4.05555, 3.902455, 6.3924], [4.05555, 2.341473, 8.5232], [4.05555, 3.902455, 10.654], [2.7037, 4.682946, 0.0], [2.7037, 6.243928, 2.1308], [2.7037, 4.682946, 4.2616], [2.7037, 6.243928, 6.3924], [2.7037, 4.682946, 8.5232], [2.7037, 6.243928, 10.654], [1.35185, 7.024419, 0.0], [1.35185, 8.585401, 2.1308], [1.35185, 7.024419, 4.2616], [1.35185, 8.585401, 6.3924], [1.35185, 7.024419, 8.5232], [1.35185, 8.585401, 10.654], [8.1111, 0.0, 0.0], [8.1111, 1.560982, 2.1308], [8.1111, 0.0, 4.2616], [8.1111, 1.560982, 6.3924], [8.1111, 0.0, 8.5232], [8.1111, 1.560982, 10.654], [6.75925, 2.341473, 0.0], [6.75925, 3.902455, 2.1308], [6.75925, 2.341473, 4.2616], [6.75925, 3.902455, 6.3924], [6.75925, 2.341473, 8.5232], [6.75925, 3.902455, 10.654], [5.4074, 4.682946, 0.0], [5.4074, 6.243928, 2.1308], [5.4074, 4.682946, 4.2616], [5.4074, 6.243928, 6.3924], [5.4074, 4.682946, 8.5232], [5.4074, 6.243928, 10.654], [4.05555, 7.024419, 0.0], [4.05555, 8.585401, 2.1308], [4.05555, 7.024419, 4.2616], [4.05555, 8.585401, 6.3924], [4.05555, 7.024419, 8.5232], [4.05555, 8.585401, 10.654]]}, "relaxed_by_dft_angstrom": {"symbols": ["Ru", "Ru", "Ru", "Ru", "Ru", "Ru", "Ru", "Ru", "Ru", "Ru", "Ru", "Ru", "Ru", "Ru", "Ru", "Ru", "Ru", "Ru", "Ru", "Ru", "Ru", "Ru", "Ru", "Ru", "Ru", "Ru", "Ru", "Ru", "Ru", "Ru", "Ru", "Ru", "Ru", "Ru", "Ru", "Ru", "Ru", "Ru", "Ru", "Ru", "Ru", "Ru", "Ru", "Ru", "Ru", "Ru", "Ru", "Ru", "Ru", "Ru", "Ru", "Ru", "Ru", "Ru", "Ru", "Ru", "Ru", "Ru", "Ru", "Ru", "Ru", "Ru", "Ru", "Ru", "Ru", "Ru", "Ru", "Ru", "Ru", "Ru", "Ru", "Ru", "Ru", "Ru", "Ru", "Ru", "Ru", "Ru", "Ru", "Ru", "Ru", "Ru", "Ru", "Ru", "Ru", "Ru", "Ru", "Ru", "Ru", "Ru", "Ru", "Ru", "Ru", "Ru", "Ru", "Ru"], "cell": [[10.8148, 0.0, 0.0], [-5.4074, 9.365892, 0.0], [0.0, 0.0, 12.7848]], "positions": [[-0.0, -0.0, -0.0], [0.0, 1.560982, 2.1308], [-0.0, -0.0, 4.2616], [0.0, 1.560982, 6.3924], [-0.0, -0.0, 8.5232], [0.0, 1.560982, 10.654], [-1.35185, 2.341473, -0.0], [-1.35185, 3.902455, 2.1308], [-1.35185, 2.341473, 4.2616], [-1.35185, 3.902455, 6.3924], [-1.35185, 2.341473, 8.5232], [-1.35185, 3.902455, 10.654], [-2.7037, 4.682946, -0.0], [-2.7037, 6.243928, 2.1308], [-2.7037, 4.682946, 4.2616], [-2.7037, 6.243928, 6.3924], [-2.7037, 4.682946, 8.5232], [-2.7037, 6.243928, 10.654], [-4.05555, 7.024419, -0.0], [-4.05555, 8.585401, 2.1308], [-4.05555, 7.024419, 4.2616], [-4.05555, 8.585401, 6.3924], [-4.05555, 7.024419, 8.5232], [-4.05555, 8.585401, 10.654], [2.7037, -0.0, -0.0], [2.7037, 1.560982, 2.1308], [2.7037, -0.0, 4.2616], [2.7037, 1.560982, 6.3924], [2.7037, -0.0, 8.5232], [2.7037, 1.560982, 10.654], [1.35185, 2.341473, -0.0], [1.35185, 3.902455, 2.1308], [1.35185, 2.341473, 4.2616], [1.35185, 3.902455, 6.3924], [1.35185, 2.341473, 8.5232], [1.35185, 3.902455, 10.654], [-0.0, 4.682946, -0.0], [0.0, 6.243928, 2.1308], [-0.0, 4.682946, 4.2616], [0.0, 6.243928, 6.3924], [-0.0, 4.682946, 8.5232], [0.0, 6.243928, 10.654], [-1.35185, 7.024419, -0.0], [-1.35185, 8.585401, 2.1308], [-1.35185, 7.024419, 4.2616], [-1.35185, 8.585401, 6.3924], [-1.35185, 7.024419, 8.5232], [-1.35185, 8.585401, 10.654], [5.4074, -0.0, -0.0], [5.4074, 1.560982, 2.1308], [5.4074, -0.0, 4.2616], [5.4074, 1.560982, 6.3924], [5.4074, -0.0, 8.5232], [5.4074, 1.560982, 10.654], [4.05555, 2.341473, -0.0], [4.05555, 3.902455, 2.1308], [4.05555, 2.341473, 4.2616], [4.05555, 3.902455, 6.3924], [4.05555, 2.341473, 8.5232], [4.05555, 3.902455, 10.654], [2.7037, 4.682946, -0.0], [2.7037, 6.243928, 2.1308], [2.7037, 4.682946, 4.2616], [2.7037, 6.243928, 6.3924], [2.7037, 4.682946, 8.5232], [2.7037, 6.243928, 10.654], [1.35185, 7.024419, -0.0], [1.35185, 8.585401, 2.1308], [1.35185, 7.024419, 4.2616], [1.35185, 8.585401, 6.3924], [1.35185, 7.024419, 8.5232], [1.35185, 8.585401, 10.654], [8.1111, -0.0, -0.0], [8.1111, 1.560982, 2.1308], [8.1111, -0.0, 4.2616], [8.1111, 1.560982, 6.3924], [8.1111, -0.0, 8.5232], [8.1111, 1.560982, 10.654], [6.75925, 2.341473, -0.0], [6.75925, 3.902455, 2.1308], [6.75925, 2.341473, 4.2616], [6.75925, 3.902455, 6.3924], [6.75925, 2.341473, 8.5232], [6.75925, 3.902455, 10.654], [5.4074, 4.682946, -0.0], [5.4074, 6.243928, 2.1308], [5.4074, 4.682946, 4.2616], [5.4074, 6.243928, 6.3924], [5.4074, 4.682946, 8.5232], [5.4074, 6.243928, 10.654], [4.05555, 7.024419, -0.0], [4.05555, 8.585401, 2.1308], [4.05555, 7.024419, 4.2616], [4.05555, 8.585401, 6.3924], [4.05555, 7.024419, 8.5232], [4.05555, 8.585401, 10.654]]}}, {"cell": "grain with one Hg", "site": "in place of one Ru, 12 neighbours at 2.72–2.76 Å and the next at 3.78", "energy_from_the_grain_eV": 0.0, "k_mesh": [5, 5, 5], "energy_eV": -573442.2702305987, "stress_GPa": [[-1.5128, -0.0, -0.0], [-0.0, -1.5128, -0.0], [-0.0, -0.0, -1.9278]], "total_site_moment_bohr_magnetons": 0.0, "start_made_by": "relaxation in the learned potential PET-OMat", "start_angstrom": {"symbols": ["Hg", "Ru", "Ru", "Ru", "Ru", "Ru", "Ru", "Ru", "Ru", "Ru", "Ru", "Ru", "Ru", "Ru", "Ru", "Ru", "Ru", "Ru", "Ru", "Ru", "Ru", "Ru", "Ru", "Ru", "Ru", "Ru", "Ru", "Ru", "Ru", "Ru", "Ru", "Ru", "Ru", "Ru", "Ru", "Ru", "Ru", "Ru", "Ru", "Ru", "Ru", "Ru", "Ru", "Ru", "Ru", "Ru", "Ru", "Ru", "Ru", "Ru", "Ru", "Ru", "Ru", "Ru", "Ru", "Ru", "Ru", "Ru", "Ru", "Ru", "Ru", "Ru", "Ru", "Ru", "Ru", "Ru", "Ru", "Ru", "Ru", "Ru", "Ru", "Ru", "Ru", "Ru", "Ru", "Ru", "Ru", "Ru", "Ru", "Ru", "Ru", "Ru", "Ru", "Ru", "Ru", "Ru", "Ru", "Ru", "Ru", "Ru", "Ru", "Ru", "Ru", "Ru", "Ru", "Ru"], "cell": [[10.8148, 0.0, 0.0], [-5.4074, 9.365892, 0.0], [0.0, 0.0, 12.7848]], "positions": [[0.000944, 0.003896, 0.004883], [0.000944, 1.604259, 2.209168], [0.000944, 0.003896, 4.26676], [0.000944, 1.564173, 6.397283], [0.000944, 0.003896, 8.527806], [0.000944, 1.604259, 10.585398], [-1.388083, 2.401187, 0.004883], [-1.353316, 3.910721, 2.147021], [-1.358452, 2.351931, 4.279353], [-1.350893, 3.910174, 6.397283], [-1.358452, 2.351931, 8.515213], [-1.353316, 3.910721, 10.647546], [-2.693521, 4.692174, 0.004883], [-2.700177, 6.243552, 2.147021], [-2.703594, 4.686358, 4.270445], [-2.699439, 6.245925, 6.397283], [-2.703594, 4.686358, 8.524121], [-2.700177, 6.243552, 10.647546], [-4.024855, 6.96821, 0.004883], [-4.020502, 8.569607, 2.209168], [-4.052696, 7.0185, 4.279353], [-4.055216, 8.58965, 6.397283], [-4.052696, 7.0185, 8.515213], [-4.020502, 8.569607, 10.585398], [2.771572, 0.008184, 0.004883], [2.701949, 1.563322, 2.136926], [2.7141, 0.007151, 4.279353], [2.706299, 1.565834, 6.397283], [2.7141, 0.007151, 8.515213], [2.701949, 1.563322, 10.65764], [1.389972, 2.401187, 0.004883], [1.355205, 3.910721, 2.147021], [1.36034, 2.351931, 4.279353], [1.352781, 3.910174, 6.397283], [1.36034, 2.351931, 8.515213], [1.355205, 3.910721, 10.647546], [0.000944, 4.682529, 0.004883], [0.000944, 6.247824, 2.136207], [0.000944, 4.690614, 4.267614], [0.000944, 6.247824, 6.397283], [0.000944, 4.690614, 8.526952], [0.000944, 6.247824, 10.658359], [-1.354642, 7.030472, 0.004883], [-1.345917, 8.589201, 2.147021], [-1.34764, 7.02643, 4.267614], [-1.347602, 8.587375, 6.397283], [-1.34764, 7.02643, 8.526952], [-1.345917, 8.589201, 10.647546], [5.408344, -0.006767, 0.004883], [5.408344, 1.565902, 2.139927], [5.408344, 0.004865, 4.270445], [5.408344, 1.567415, 6.397283], [5.408344, 0.004865, 8.524121], [5.408344, 1.565902, 10.654639], [4.055767, 2.34495, 0.004883], [4.05738, 3.90584, 2.139927], [4.054919, 2.34446, 4.266823], [4.058691, 3.905083, 6.397283], [4.054919, 2.34446, 8.527744], [4.05738, 3.90584, 10.654639], [2.695409, 4.692174, 0.004883], [2.702066, 6.243552, 2.147021], [2.705483, 4.686358, 4.270445], [2.701327, 6.245925, 6.397283], [2.705483, 4.686358, 8.524121], [2.702066, 6.243552, 10.647546], [1.35653, 7.030472, 0.004883], [1.347805, 8.589201, 2.147021], [1.349528, 7.02643, 4.267614], [1.34949, 8.587375, 6.397283], [1.349528, 7.02643, 8.526952], [1.347805, 8.589201, 10.647546], [8.045116, 0.008184, 0.004883], [8.114739, 1.563322, 2.136926], [8.102589, 0.007151, 4.279353], [8.110389, 1.565834, 6.397283], [8.102589, 0.007151, 8.515213], [8.114739, 1.563322, 10.65764], [6.760921, 2.34495, 0.004883], [6.759308, 3.90584, 2.139927], [6.761769, 2.34446, 4.266823], [6.757998, 3.905083, 6.397283], [6.761769, 2.34446, 8.527744], [6.759308, 3.90584, 10.654639], [5.408344, 4.687682, 0.004883], [5.408344, 6.250937, 2.136926], [5.408344, 4.688661, 4.266823], [5.408344, 6.245913, 6.397283], [5.408344, 4.688661, 8.527744], [5.408344, 6.250937, 10.65764], [4.026743, 6.96821, 0.004883], [4.02239, 8.569607, 2.209168], [4.054585, 7.0185, 4.279353], [4.057105, 8.58965, 6.397283], [4.054585, 7.0185, 8.515213], [4.02239, 8.569607, 10.585398]]}, "relaxed_by_dft_angstrom": {"symbols": ["Hg", "Ru", "Ru", "Ru", "Ru", "Ru", "Ru", "Ru", "Ru", "Ru", "Ru", "Ru", "Ru", "Ru", "Ru", "Ru", "Ru", "Ru", "Ru", "Ru", "Ru", "Ru", "Ru", "Ru", "Ru", "Ru", "Ru", "Ru", "Ru", "Ru", "Ru", "Ru", "Ru", "Ru", "Ru", "Ru", "Ru", "Ru", "Ru", "Ru", "Ru", "Ru", "Ru", "Ru", "Ru", "Ru", "Ru", "Ru", "Ru", "Ru", "Ru", "Ru", "Ru", "Ru", "Ru", "Ru", "Ru", "Ru", "Ru", "Ru", "Ru", "Ru", "Ru", "Ru", "Ru", "Ru", "Ru", "Ru", "Ru", "Ru", "Ru", "Ru", "Ru", "Ru", "Ru", "Ru", "Ru", "Ru", "Ru", "Ru", "Ru", "Ru", "Ru", "Ru", "Ru", "Ru", "Ru", "Ru", "Ru", "Ru", "Ru", "Ru", "Ru", "Ru", "Ru", "Ru"], "cell": [[10.8148, 0.0, 0.0], [-5.4074, 9.365892, 0.0], [0.0, 0.0, 12.7848]], "positions": [[0.000944, 0.003896, 0.004883], [0.000944, 1.599, 2.206621], [0.000944, 0.003896, 4.274411], [0.000944, 1.567148, 6.397283], [0.000944, 0.003896, 8.520155], [0.000944, 1.599, 10.587945], [-1.381398, 2.39701, 0.004883], [-1.354347, 3.910105, 2.144576], [-1.357411, 2.352461, 4.275071], [-1.351927, 3.908422, 6.397283], [-1.357411, 2.352461, 8.519495], [-1.354347, 3.910105, 10.64999], [-2.697204, 4.690048, 0.004883], [-2.701226, 6.242968, 2.144576], [-2.704273, 4.685966, 4.269509], [-2.701474, 6.245905, 6.397283], [-2.704273, 4.685966, 8.525057], [-2.701226, 6.242968, 10.64999], [-4.02513, 6.976088, 0.004883], [-4.025056, 8.572237, 2.206621], [-4.051717, 7.019136, 4.275071], [-4.05264, 8.588163, 6.397283], [-4.051717, 7.019136, 8.519495], [-4.025056, 8.572237, 10.587945], [2.764613, 0.004483, 0.004883], [2.703001, 1.56393, 2.13473], [2.714038, 0.005984, 4.275071], [2.706668, 1.566047, 6.397283], [2.714038, 0.005984, 8.519495], [2.703001, 1.56393, 10.659836], [1.383287, 2.39701, 0.004883], [1.356235, 3.910105, 2.144576], [1.359299, 2.352461, 4.275071], [1.353815, 3.908422, 6.397283], [1.359299, 2.352461, 8.519495], [1.356235, 3.910105, 10.64999], [0.000944, 4.679911, 0.004883], [0.000944, 6.247824, 2.135566], [0.000944, 4.68821, 4.264791], [0.000944, 6.247824, 6.397283], [0.000944, 4.68821, 8.529775], [0.000944, 6.247824, 10.659], [-1.356909, 7.031781, 0.004883], [-1.345935, 8.5904, 2.144576], [-1.349721, 7.027632, 4.264791], [-1.348603, 8.589147, 6.397283], [-1.349721, 7.027632, 8.529775], [-1.345935, 8.5904, 10.64999], [5.408344, -0.002515, 0.004883], [5.408344, 1.564821, 2.138275], [5.408344, 0.005649, 4.269509], [5.408344, 1.566599, 6.397283], [5.408344, 0.005649, 8.525057], [5.408344, 1.564821, 10.656291], [4.053593, 2.343695, 0.004883], [4.056445, 3.90638, 2.138275], [4.054135, 2.344007, 4.264381], [4.057985, 3.905491, 6.397283], [4.054135, 2.344007, 8.530185], [4.056445, 3.90638, 10.656291], [2.699092, 4.690048, 0.004883], [2.703114, 6.242968, 2.144576], [2.706161, 4.685966, 4.269509], [2.703362, 6.245905, 6.397283], [2.706161, 4.685966, 8.525057], [2.703114, 6.242968, 10.64999], [1.358797, 7.031781, 0.004883], [1.347823, 8.5904, 2.144576], [1.35161, 7.027632, 4.264791], [1.350491, 8.589147, 6.397283], [1.35161, 7.027632, 8.529775], [1.347823, 8.5904, 10.64999], [8.052075, 0.004483, 0.004883], [8.113687, 1.56393, 2.13473], [8.10265, 0.005984, 4.275071], [8.110021, 1.566047, 6.397283], [8.10265, 0.005984, 8.519495], [8.113687, 1.56393, 10.659836], [6.763095, 2.343695, 0.004883], [6.760244, 3.90638, 2.138275], [6.762553, 2.344007, 4.264381], [6.758704, 3.905491, 6.397283], [6.762553, 2.344007, 8.530185], [6.760244, 3.90638, 10.656291], [5.408344, 4.690192, 0.004883], [5.408344, 6.249722, 2.13473], [5.408344, 4.689567, 4.264381], [5.408344, 6.245488, 6.397283], [5.408344, 4.689567, 8.530185], [5.408344, 6.249722, 10.659836], [4.027018, 6.976088, 0.004883], [4.026944, 8.572237, 2.206621], [4.053605, 7.019136, 4.275071], [4.054529, 8.588163, 6.397283], [4.053605, 7.019136, 8.519495], [4.026944, 8.572237, 10.587945]]}}, {"cell": "close-packed stack, pure, with no fault", "k_mesh": [17, 17, 6], "energy_eV": -141376.86864928063, "stress_GPa": [[-0.0061, -0.0, -0.0], [-0.0, -0.0061, 0.0], [-0.0, 0.0, -0.0593]], "total_site_moment_bohr_magnetons": 0.0, "start_made_by": "the ideal lattice", "start_angstrom": {"symbols": ["Ru", "Ru", "Ru", "Ru", "Ru", "Ru", "Ru", "Ru", "Ru", "Ru", "Ru", "Ru", "Ru", "Ru", "Ru", "Ru", "Ru", "Ru", "Ru", "Ru", "Ru", "Ru", "Ru", "Ru"], "cell": [[5.408, 0.0, 0.0], [2.704, 4.683465, 0.0], [0.0, 0.0, 12.786]], "positions": [[0.0, 0.0, 0.0], [6.76, 3.902888, 2.131], [1.352, 2.341733, 0.0], [5.408, 1.561155, 2.131], [2.704, 0.0, 0.0], [4.056, 3.902888, 2.131], [4.056, 2.341733, 0.0], [2.704, 1.561155, 2.131], [0.0, 0.0, 4.262], [6.76, 3.902888, 6.393], [1.352, 2.341733, 4.262], [5.408, 1.561155, 6.393], [2.704, 0.0, 4.262], [4.056, 3.902888, 6.393], [4.056, 2.341733, 4.262], [2.704, 1.561155, 6.393], [0.0, 0.0, 8.524], [6.76, 3.902888, 10.655], [1.352, 2.341733, 8.524], [5.408, 1.561155, 10.655], [2.704, 0.0, 8.524], [4.056, 3.902888, 10.655], [4.056, 2.341733, 8.524], [2.704, 1.561155, 10.655]]}, "relaxed_by_dft_angstrom": {"symbols": ["Ru", "Ru", "Ru", "Ru", "Ru", "Ru", "Ru", "Ru", "Ru", "Ru", "Ru", "Ru", "Ru", "Ru", "Ru", "Ru", "Ru", "Ru", "Ru", "Ru", "Ru", "Ru", "Ru", "Ru"], "cell": [[5.408, 0.0, 0.0], [2.704, 4.683465, 0.0], [0.0, 0.0, 12.786]], "positions": [[-0.0, 0.0, -0.0], [6.76, 3.902888, 2.131], [1.352, 2.341733, -0.0], [5.408, 1.561155, 2.131], [2.704, 0.0, -0.0], [4.056, 3.902888, 2.131], [4.056, 2.341733, -0.0], [2.704, 1.561155, 2.131], [-0.0, 0.0, 4.262], [6.76, 3.902888, 6.393], [1.352, 2.341733, 4.262], [5.408, 1.561155, 6.393], [2.704, 0.0, 4.262], [4.056, 3.902888, 6.393], [4.056, 2.341733, 4.262], [2.704, 1.561155, 6.393], [-0.0, 0.0, 8.524], [6.76, 3.902888, 10.655], [1.352, 2.341733, 8.524], [5.408, 1.561155, 10.655], [2.704, 0.0, 8.524], [4.056, 3.902888, 10.655], [4.056, 2.341733, 8.524], [2.704, 1.561155, 10.655]]}}, {"cell": "close-packed stack, pure, with a fault", "k_mesh": [17, 17, 6], "energy_eV": -141375.7587891387, "stress_GPa": [[0.8181, -0.0008, 0.0001], [-0.0008, 0.8171, -0.0001], [0.0001, -0.0001, -4.6224]], "total_site_moment_bohr_magnetons": 0.0, "start_made_by": "the ideal lattice", "start_angstrom": {"symbols": ["Ru", "Ru", "Ru", "Ru", "Ru", "Ru", "Ru", "Ru", "Ru", "Ru", "Ru", "Ru", "Ru", "Ru", "Ru", "Ru", "Ru", "Ru", "Ru", "Ru", "Ru", "Ru", "Ru", "Ru"], "cell": [[5.408, 0.0, 0.0], [2.704, 4.683465, 0.0], [-1.352, 0.780578, 12.786]], "positions": [[0.0, 0.0, 0.0], [6.76, 3.902888, 2.131], [1.352, 2.341733, 0.0], [5.408, 1.561155, 2.131], [2.704, 0.0, 0.0], [4.056, 3.902888, 2.131], [4.056, 2.341733, 0.0], [2.704, 1.561155, 2.131], [2.704, 4.683465, 4.262], [1.352, 3.902888, 6.393], [1.352, 2.341733, 4.262], [0.0, 1.561155, 6.393], [5.408, 4.683465, 4.262], [4.056, 3.902888, 6.393], [4.056, 2.341733, 4.262], [2.704, 1.561155, 6.393], [2.704, 4.683465, 8.524], [1.352, 3.902888, 10.655], [1.352, 2.341733, 8.524], [0.0, 1.561155, 10.655], [5.408, 4.683465, 8.524], [4.056, 3.902888, 10.655], [4.056, 2.341733, 8.524], [2.704, 1.561155, 10.655]]}, "relaxed_by_dft_angstrom": {"symbols": ["Ru", "Ru", "Ru", "Ru", "Ru", "Ru", "Ru", "Ru", "Ru", "Ru", "Ru", "Ru", "Ru", "Ru", "Ru", "Ru", "Ru", "Ru", "Ru", "Ru", "Ru", "Ru", "Ru", "Ru"], "cell": [[5.408, 0.0, 0.0], [2.704, 4.683465, 0.0], [-1.352, 0.780578, 12.786]], "positions": [[3.4e-05, -2e-05, 0.042559], [6.760016, 3.902878, 2.158645], [1.352034, 2.341713, 0.042559], [5.408016, 1.561146, 2.158645], [2.704034, -2e-05, 0.042559], [4.056016, 3.902878, 2.158645], [4.056034, 2.341713, 0.042559], [2.704016, 1.561146, 2.158645], [2.704011, 4.683459, 4.260442], [1.351989, 3.902894, 6.394558], [1.352011, 2.341726, 4.260442], [-1.1e-05, 1.561162, 6.394558], [5.408011, 4.683459, 4.260442], [4.055989, 3.902894, 6.394558], [4.056011, 2.341726, 4.260442], [2.703989, 1.561162, 6.394558], [2.703984, 4.683475, 8.496355], [1.351966, 3.902908, 10.612441], [1.351984, 2.341742, 8.496355], [-3.4e-05, 1.561175, 10.612441], [5.407984, 4.683475, 8.496355], [4.055966, 3.902908, 10.612441], [4.055984, 2.341742, 8.496355], [2.703966, 1.561175, 10.612441]]}}, {"cell": "close-packed stack, one Hg, with no fault", "k_mesh": [17, 17, 6], "energy_eV": -149311.34697997523, "stress_GPa": [[0.5603, 0.0, -0.0], [0.0, 0.5603, -0.0], [-0.0, -0.0, -1.5013]], "total_site_moment_bohr_magnetons": 0.0, "start_made_by": "the ideal lattice", "start_angstrom": {"symbols": ["Hg", "Ru", "Ru", "Ru", "Ru", "Ru", "Ru", "Ru", "Ru", "Ru", "Ru", "Ru", "Ru", "Ru", "Ru", "Ru", "Ru", "Ru", "Ru", "Ru", "Ru", "Ru", "Ru", "Ru"], "cell": [[5.44, 0.0, 0.0], [2.72, 4.711178, 0.0], [0.0, 0.0, 12.861]], "positions": [[0.0, 0.0, 0.0], [6.8, 3.925982, 2.1435], [1.36, 2.355589, 0.0], [5.44, 1.570393, 2.1435], [2.72, 0.0, 0.0], [4.08, 3.925982, 2.1435], [4.08, 2.355589, 0.0], [2.72, 1.570393, 2.1435], [0.0, 0.0, 4.287], [6.8, 3.925982, 6.4305], [1.36, 2.355589, 4.287], [5.44, 1.570393, 6.4305], [2.72, 0.0, 4.287], [4.08, 3.925982, 6.4305], [4.08, 2.355589, 4.287], [2.72, 1.570393, 6.4305], [0.0, 0.0, 8.574], [6.8, 3.925982, 10.7175], [1.36, 2.355589, 8.574], [5.44, 1.570393, 10.7175], [2.72, 0.0, 8.574], [4.08, 3.925982, 10.7175], [4.08, 2.355589, 8.574], [2.72, 1.570393, 10.7175]]}, "relaxed_by_dft_angstrom": {"symbols": ["Hg", "Ru", "Ru", "Ru", "Ru", "Ru", "Ru", "Ru", "Ru", "Ru", "Ru", "Ru", "Ru", "Ru", "Ru", "Ru", "Ru", "Ru", "Ru", "Ru", "Ru", "Ru", "Ru", "Ru"], "cell": [[5.44, 0.0, 0.0], [2.72, 4.711178, 0.0], [0.0, 0.0, 12.861]], "positions": [[-0.0, 0.0, -0.0], [6.779432, 3.914107, 2.236483], [1.357379, 2.357102, -0.0], [5.44, 1.594143, 2.236483], [2.72, -0.003026, -0.0], [4.100568, 3.914107, 2.236483], [4.082621, 2.357102, -0.0], [2.72, 1.570393, 2.135163], [-0.0, 0.0, 4.309196], [6.80108, 3.926605, 6.4305], [1.367605, 2.351198, 4.304725], [5.44, 1.569146, 6.4305], [2.72, 0.008782, 4.304725], [4.07892, 3.926605, 6.4305], [4.072395, 2.351198, 4.304725], [2.72, 1.570393, 6.4305], [-0.0, 0.0, 8.551804], [6.779432, 3.914107, 10.624517], [1.367605, 2.351198, 8.556275], [5.44, 1.594143, 10.624517], [2.72, 0.008782, 8.556275], [4.100568, 3.914107, 10.624517], [4.072395, 2.351198, 8.556275], [2.72, 1.570393, 10.725837]]}}, {"cell": "close-packed stack, one Hg in layer 1 from a fault", "k_mesh": [17, 17, 6], "energy_eV": -149310.879126509, "stress_GPa": [[0.9788, 0.0097, 0.033], [0.0097, 0.9899, -0.0191], [0.033, -0.0191, -4.6758]], "total_site_moment_bohr_magnetons": 0.0, "start_made_by": "the ideal lattice", "start_angstrom": {"symbols": ["Hg", "Ru", "Ru", "Ru", "Ru", "Ru", "Ru", "Ru", "Ru", "Ru", "Ru", "Ru", "Ru", "Ru", "Ru", "Ru", "Ru", "Ru", "Ru", "Ru", "Ru", "Ru", "Ru", "Ru"], "cell": [[5.44, 0.0, 0.0], [2.72, 4.711178, 0.0], [-1.36, 0.785196, 12.861]], "positions": [[0.0, 0.0, 0.0], [6.8, 3.925982, 2.1435], [1.36, 2.355589, 0.0], [5.44, 1.570393, 2.1435], [2.72, 0.0, 0.0], [4.08, 3.925982, 2.1435], [4.08, 2.355589, 0.0], [2.72, 1.570393, 2.1435], [2.72, 4.711178, 4.287], [1.36, 3.925982, 6.4305], [1.36, 2.355589, 4.287], [-0.0, 1.570393, 6.4305], [5.44, 4.711178, 4.287], [4.08, 3.925982, 6.4305], [4.08, 2.355589, 4.287], [2.72, 1.570393, 6.4305], [2.72, 4.711178, 8.574], [1.36, 3.925982, 10.7175], [1.36, 2.355589, 8.574], [-0.0, 1.570393, 10.7175], [5.44, 4.711178, 8.574], [4.08, 3.925982, 10.7175], [4.08, 2.355589, 8.574], [2.72, 1.570393, 10.7175]]}, "relaxed_by_dft_angstrom": {"symbols": ["Hg", "Ru", "Ru", "Ru", "Ru", "Ru", "Ru", "Ru", "Ru", "Ru", "Ru", "Ru", "Ru", "Ru", "Ru", "Ru", "Ru", "Ru", "Ru", "Ru", "Ru", "Ru", "Ru", "Ru"], "cell": [[5.44, 0.0, 0.0], [2.72, 4.711178, 0.0], [-1.36, 0.785196, 12.861]], "positions": [[0.001043, -0.000602, -0.028963], [6.791141, 3.923149, 2.245009], [1.335819, 2.36955, 0.052693], [5.438024, 1.579482, 2.245009], [2.720903, -0.026696, 0.047577], [4.087886, 3.921429, 2.247608], [4.103571, 2.368155, 0.047577], [2.721171, 1.569717, 2.172155], [2.721419, 4.710359, 4.304484], [1.359805, 3.929978, 6.430019], [1.364647, 2.352906, 4.314768], [-0.003558, 1.568564, 6.430019], [5.437882, 4.715366, 4.305667], [4.080891, 3.925468, 6.445038], [4.075314, 2.35533, 4.305667], [2.724043, 1.568058, 6.4096], [2.721571, 4.710271, 8.526152], [1.357352, 3.852687, 10.603045], [1.360011, 2.355583, 8.53972], [0.062151, 1.609333, 10.603045], [5.439102, 4.712116, 8.537114], [4.085555, 3.922774, 10.689595], [4.078739, 2.355898, 8.537114], [2.655519, 1.607621, 10.60029]]}}, {"cell": "close-packed stack, one Hg in layer 2 from a fault", "k_mesh": [17, 17, 6], "energy_eV": -149310.5545995946, "stress_GPa": [[1.2005, -0.038, -0.0358], [-0.038, 1.1567, 0.0206], [-0.0358, 0.0206, -5.5671]], "total_site_moment_bohr_magnetons": 0.0, "start_made_by": "the ideal lattice", "start_angstrom": {"symbols": ["Ru", "Hg", "Ru", "Ru", "Ru", "Ru", "Ru", "Ru", "Ru", "Ru", "Ru", "Ru", "Ru", "Ru", "Ru", "Ru", "Ru", "Ru", "Ru", "Ru", "Ru", "Ru", "Ru", "Ru"], "cell": [[5.44, 0.0, 0.0], [2.72, 4.711178, 0.0], [-1.36, 0.785196, 12.861]], "positions": [[0.0, 0.0, 0.0], [6.8, 3.925982, 2.1435], [1.36, 2.355589, 0.0], [5.44, 1.570393, 2.1435], [2.72, 0.0, 0.0], [4.08, 3.925982, 2.1435], [4.08, 2.355589, 0.0], [2.72, 1.570393, 2.1435], [2.72, 4.711178, 4.287], [1.36, 3.925982, 6.4305], [1.36, 2.355589, 4.287], [-0.0, 1.570393, 6.4305], [5.44, 4.711178, 4.287], [4.08, 3.925982, 6.4305], [4.08, 2.355589, 4.287], [2.72, 1.570393, 6.4305], [2.72, 4.711178, 8.574], [1.36, 3.925982, 10.7175], [1.36, 2.355589, 8.574], [-0.0, 1.570393, 10.7175], [5.44, 4.711178, 8.574], [4.08, 3.925982, 10.7175], [4.08, 2.355589, 8.574], [2.72, 1.570393, 10.7175]]}, "relaxed_by_dft_angstrom": {"symbols": ["Ru", "Hg", "Ru", "Ru", "Ru", "Ru", "Ru", "Ru", "Ru", "Ru", "Ru", "Ru", "Ru", "Ru", "Ru", "Ru", "Ru", "Ru", "Ru", "Ru", "Ru", "Ru", "Ru", "Ru"], "cell": [[5.44, 0.0, 0.0], [2.72, 4.711178, 0.0], [-1.36, 0.785196, 12.861]], "positions": [[0.06641, 0.045566, -0.066655], [6.799224, 3.92643, 2.129381], [1.353744, 2.275294, -0.066655], [5.439931, 1.570433, 2.180822], [2.64571, 0.042891, -0.065451], [4.079779, 3.925826, 2.180672], [4.084274, 2.353122, 0.067613], [2.720025, 1.570662, 2.180672], [2.738783, 4.720501, 4.374068], [1.36124, 3.925266, 6.431506], [1.361318, 2.334661, 4.374068], [-0.007558, 1.574756, 6.4586], [5.424732, 4.719993, 4.382563], [4.082546, 3.916828, 6.448571], [4.081543, 2.354699, 4.292632], [2.7292, 1.572764, 6.448571], [2.719674, 4.703733, 8.534587], [1.335333, 3.940223, 10.65272], [1.366285, 2.359594, 8.534587], [0.006428, 1.566682, 10.708748], [5.440549, 4.710861, 8.55466], [4.104113, 3.947583, 10.675688], [4.07337, 2.359417, 8.522342], [2.713349, 1.53871, 10.675688]]}}, {"cell": "close-packed stack, one Hg in layer 3 from a fault", "k_mesh": [17, 17, 6], "energy_eV": -149310.221162816, "stress_GPa": [[1.3571, 0.0146, 0.061], [0.0146, 1.3739, -0.0352], [0.061, -0.0352, -6.046]], "total_site_moment_bohr_magnetons": 0.0, "start_made_by": "the ideal lattice", "start_angstrom": {"symbols": ["Ru", "Ru", "Ru", "Ru", "Ru", "Ru", "Ru", "Ru", "Hg", "Ru", "Ru", "Ru", "Ru", "Ru", "Ru", "Ru", "Ru", "Ru", "Ru", "Ru", "Ru", "Ru", "Ru", "Ru"], "cell": [[5.44, 0.0, 0.0], [2.72, 4.711178, 0.0], [-1.36, 0.785196, 12.861]], "positions": [[0.0, 0.0, 0.0], [6.8, 3.925982, 2.1435], [1.36, 2.355589, 0.0], [5.44, 1.570393, 2.1435], [2.72, 0.0, 0.0], [4.08, 3.925982, 2.1435], [4.08, 2.355589, 0.0], [2.72, 1.570393, 2.1435], [2.72, 4.711178, 4.287], [1.36, 3.925982, 6.4305], [1.36, 2.355589, 4.287], [-0.0, 1.570393, 6.4305], [5.44, 4.711178, 4.287], [4.08, 3.925982, 6.4305], [4.08, 2.355589, 4.287], [2.72, 1.570393, 6.4305], [2.72, 4.711178, 8.574], [1.36, 3.925982, 10.7175], [1.36, 2.355589, 8.574], [-0.0, 1.570393, 10.7175], [5.44, 4.711178, 8.574], [4.08, 3.925982, 10.7175], [4.08, 2.355589, 8.574], [2.72, 1.570393, 10.7175]]}, "relaxed_by_dft_angstrom": {"symbols": ["Ru", "Ru", "Ru", "Ru", "Ru", "Ru", "Ru", "Ru", "Hg", "Ru", "Ru", "Ru", "Ru", "Ru", "Ru", "Ru", "Ru", "Ru", "Ru", "Ru", "Ru", "Ru", "Ru", "Ru"], "cell": [[5.44, 0.0, 0.0], [2.72, 4.711178, 0.0], [-1.36, 0.785196, 12.861]], "positions": [[0.012942, -0.007472, 0.022849], [6.789442, 3.924291, 2.088148], [1.33943, 2.367466, 0.020006], [5.436186, 1.580382, 2.088148], [2.708429, -0.026884, 0.020762], [4.089682, 3.920392, 2.088653], [4.097497, 2.379052, 0.020762], [2.720012, 1.570386, 2.179989], [2.720551, 4.71086, 4.31311], [1.335117, 3.913522, 6.520101], [1.357213, 2.357198, 4.278356], [-0.001651, 1.598172, 6.520101], [5.439832, 4.708353, 4.279248], [4.104666, 3.911741, 6.524291], [4.082363, 2.357147, 4.279248], [2.721436, 1.569564, 6.418372], [2.718402, 4.7121, 8.565063], [1.34391, 3.893452, 10.672772], [1.371487, 2.348957, 8.562724], [0.020127, 1.600592, 10.672772], [5.442094, 4.72298, 8.565047], [4.096593, 3.916402, 10.688394], [4.070826, 2.347874, 8.565047], [2.703414, 1.579968, 10.656037]]}}], "run_times": ["r²SCAN lattice constants in the DFT code (2 atoms): 54 s on 16 vCPUs (Intel Xeon).", "r²SCAN equation of state in the DFT code (2 atoms): 19 s on 16 vCPUs (AMD EPYC).", "vibrations with the learned potential PET-OMat (96 atoms): 56 s on 16 vCPUs (AMD EPYC).", "search for sites, and vibrations, with the learned potential PET-OMat (96 atoms): 68 s on 16 vCPUs (AMD EPYC).", "r²SCAN relaxation, 4 runs (24 to 96 atoms): 39 to 256 s each on 16 vCPUs (AMD EPYC, Intel Xeon).", "r²SCAN relaxation, 4 runs (24 atoms): 171 to 875 s each on 60 vCPUs (AMD EPYC).", "search for states of lower symmetry with the learned potential PET-OMat (24 atoms): 16 s on 16 vCPUs (Intel Xeon)."]}